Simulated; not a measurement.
{"formula": "Sc6AsSe5", "space_group": "C2/m", "property": "orbital make-up of the electronic states", "method": {"name": "r²SCAN, with Löwdin's projections of the states", "program": "our DFT code", "known_error": "In our tests on 61 crystals, our DFT code and VASP agreed within 0.05 eV on a centre and 1 point on a share nine times in ten, but another choice of orbitals often changes a share by 10 to 60% of itself, and typically moves a centre by 0.1 eV, or by 0.3 for an early metal's d and 0.7 for a metal's p."}, "notes": ["Our DFT code projects the states on free atoms' orbitals, made orthogonal by Löwdin's method, and our own script averages over energy, so counts and shares are approximate.", "A shell's centre is the mean energy of the middle 80% of its filled states, over all its element's atoms, and its marks are the means around their 10% and 90% points. Its count includes its share of the bonds, so a formally empty shell has one too.", "Energies are from the Fermi level, and states are counted down to −17 eV. A shell may have gaps between its marks, so its centre is a mean and needn't be a level. Weight in a distant band can pull a mark far out, and the centre too.", "Densities of states are of both spins, and are converged to about 5%, except beside narrow peaks and in dips. Those at the Fermi level are averaged over about 0.1 eV, so beside a steep edge they take in its tail.", "The rest of the states lies in shells that aren't named, such as most elements' outer s, or in no orbital, as between the atoms. Most metals' empty p shells aren't projected on, so their neighbours' counts and shares take in part of that weight.", "The d shell of Sc is wide enough to take in part of the neighbours' states, so its weight in the filled states and at the Fermi level can be too high.", "These states are calculated without spin–orbit coupling, which would split Se 4p."], "values": {"filled_shells": {"Sc 3d": {"electrons_per_atom": 1.9, "centre_eV": -3.25, "lower_mark_eV": null, "upper_mark_eV": -0.2}, "As 4s": {"electrons_per_atom": 1.5, "centre_eV": -12.04, "lower_mark_eV": -12.1, "upper_mark_eV": -11.4}, "As 4p": {"electrons_per_atom": 4.0, "centre_eV": -3.82, "lower_mark_eV": -5.8, "upper_mark_eV": -3.2}, "Se 4p": {"electrons_per_atom": 4.8, "centre_eV": -5.15, "lower_mark_eV": -6.5, "upper_mark_eV": -3.9}}, "states_at_the_fermi_level_per_eV_per_atom": 0.49, "mean_states_per_eV_per_atom_in_ranges_from_the_fermi_level": {"−1.5 to 0 eV": 0.27, "−0.3 to 0 eV": 0.48, "0 to 0.3 eV": 0.51, "0 to 1.5 eV": 1.18}, "shares_at_the_fermi_level_percent": {"Sc 3d": 89, "Se 4p": 5, "As 4p": 1, "the rest": 6}, "states_at_the_fermi_level_per_eV_per_atom_of_its_element": {"Sc 3d": 0.87, "As 4s": 0.003, "As 4p": 0.039, "Se 4p": 0.057}}, "structure": {"cell": {"a": 6.689, "b": 11.612, "c": 6.71, "beta": 109.45}, "sites": [["Sc", "4i", 0.24, 0, 0.7603], ["Sc", "8j", 0.2401, 0.1601, 0.2406], ["As", "2a", 0, 0, 0], ["Se", "2d", 0, 0.5, 0.5], ["Se", "4g", 0, 0.3335, 0], ["Se", "4h", 0, 0.1696, 0.5]], "relaxed_in": "r²SCAN", "starting_structure": "a calculated one from the Alexandria database"}, "ground_state": {"method": "r²SCAN", "program": "our DFT code", "energy_above_hull_meV_per_atom": 13, "magnetic_order": "none"}, "notes_on_the_results": {"notes": ["Part of Sc 3d lies far down, among the s bands, which pull its lower mark down to −8.8 eV, so that isn't given as a value.", "Within 1.5 eV of the Fermi level the density of states, per eV and atom and averaged over about 0.1 eV, is highest (2.41) at the upper end of that range. Within 1.5 eV of the Fermi level it is lowest (0.068) at the lower end of that range."]}, "run_times": {"this_property": ["Our DFT code, r²SCAN single point with density of states (12 atoms, 294 k-points, 1,584-point k-mesh for the density of states): 52 s on 16 vCPUs (AMD EPYC)."]}}